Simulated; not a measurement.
{"formula": "U3Ni3Sn4", "space_group": "I-43d", "property": "a calculation that gave no result", "of": {"calculation": "the Boltzmann equation for a magnet"}, "method": {"name": "An attempt at harmonic phonons and their coupling to each spin's electrons by linear response in PBEsol, without spin–orbit coupling, and then at the Boltzmann equation", "program": "dft"}, "notes": ["The remaining notes are on the crystal's structure and ground state.", "A partly filled 5f shell has several states in r²SCAN, and a calculation can end in one that is up to 0.1 eV per atom above the lowest, with another gap and another ranking of the magnetic orders. In our tests, r²SCAN's volumes for metals with moments on uranium ran from 4% too small to 7% too large.", "DFT can miss strong correlation in the 5f bands of uranium, so the real states at the Fermi level may be quite different.", "r²SCAN can give a metal moments that are too large, or that the real one lacks, and can choose the wrong order."], "caution": "The crystal's structure or ground state is in some doubt; see the notes after the results.", "structure": {"cell": {"a": 9.439}, "sites": [["U", "12a", 0.375, 0, 0.25], ["Ni", "12b", 0.875, 0, 0.25], ["Sn", "16c", 0.08, 0.08, 0.08]], "relaxed_in": "r²SCAN", "starting_structure": "a measured one from the Crystallography Open Database"}, "ground_state": {"method": "r²SCAN", "program": "dft", "energy_above_hull_meV_per_atom": 0, "magnetic_order": "antiferromagnetic"}, "notes_on_the_results": {"notes": ["It was stopped before it finished.", "The remaining notes are on the crystal's structure and ground state.", "The ground state's moments on uranium are the spins alone, without the orbital moments that spin–orbit coupling brings. The real moments on uranium, and their order, may be quite different, and in many such metals they vanish.", "In its magnetic order, a distortion strains the crystal by up to 0.4% and shifts atoms by up to 0.01 Å, which is averaged out in the structure that is given."]}, "run_times": {"this_calculation": ["PBEsol single point (20 atoms, 3×3×3 k-mesh, spin-polarised): 91 s on 4 vCPUs (Intel Xeon).", "PBEsol single point (20 atoms, 256 k-points, spin-polarised): 2.5 min on 16 vCPUs (Intel Xeon).", "PBEsol relaxation (20 atoms, 105 k-points, spin-polarised, 8 steps): 27 min on 16 vCPUs (Intel Xeon).", "PBEsol DFPT electron–phonon coupling with its ground state and Boltzmann resistivity, unfinished (20 atoms, 108 k-points, 4-point q-mesh, spin-polarised): 20 h on 60 vCPUs (Intel Xeon).", "Together these used 1208 vCPU-hours."]}}